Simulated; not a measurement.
{"formula": "Ti2Ag", "space_group": "Cmcm", "property": "plasma frequency and Fermi velocity", "method": {"name": "r²SCAN", "program": "The DFT code and BoltzTraP2 26.3.1", "known_error": "In our tests on 28 metals, its plasma frequencies missed the measured ones by 13% in the median and were mostly too high, most of all in the magnets Fe and FeSn, at 1.7 and 2.6 times the measured."}, "notes": ["BoltzTraP2 interpolated the bands from 1190 irreducible k-points. The sums over the Fermi surface are at 300 K, without spin–orbit coupling. The plasma frequency is Drude's, unscreened. All electrons are taken to have one mean free path λ, which isn't calculated. Correlations that make electrons heavier are left out.", "These are the figures of the magnetic order that is given, and can change much with that order.", "The remaining notes are on the crystal's structure and ground state.", "r²SCAN can give a metal moments that are too large, or that the real one lacks, and can choose the wrong order."], "caution": "The crystal's structure or ground state is in some doubt; see the notes after the results.", "values": {"plasma_frequency_eV": 2.54, "rms_fermi_velocity_1e5_m_per_s": 2.29, "resistivity_times_mean_free_path_1e-16_ohm_m2": 19.5, "lowest_plasma_frequency_eV": 1.23, "highest_plasma_frequency_eV": 3.14, "resistivity_times_mean_free_path_along_best_axis_1e-16_ohm_m2": 13.8, "resistivity_times_mean_free_path_along_worst_axis_1e-16_ohm_m2": 67.9}, "structure": {"cell": {"a": 2.835, "b": 15.311, "c": 4.748}, "sites": [["Ti", "4c", 0, 0.1166, 0.25], ["Ti", "4c", 0, 0.7787, 0.25], ["Ag", "4c", 0, 0.4479, 0.25]], "relaxed_in": "r²SCAN", "starting_structure": "a calculated one from the Open Quantum Materials Database"}, "ground_state": {"method": "r²SCAN", "program": "dft", "energy_above_hull_meV_per_atom": 63, "magnetic_order": "antiferromagnetic"}, "notes_on_the_results": {"notes": ["The plasma frequency is 3.14 eV along a, 2.83 along c and 1.23 along b, with a root mean square of 2.54. On their own k-mesh, these sums have 0.81 states per eV and atom at the Fermi level.", "The resistivity times λ is 13.8 × 10⁻¹⁶ Ω m² along c, 14.9 along a and 67.9 along b, with a harmonic mean of 19.5.", "The remaining notes are on the crystal's structure and ground state.", "The crystal lies 63 meV per atom above another structure of this formula, one from the Materials Project in space group I4/mmm."]}, "run_times": {"this_property": ["r²SCAN single point with band energies, 8 runs (12 atoms, 486 k-points, spin-polarised): from 18 s (bands at 80 k-points) to 98 s (bands at 595 k-points) on 16 vCPUs (Intel Xeon), summing to 7.7 min.", "BoltzTraP2, band interpolation and Boltzmann transport, 4 runs (12 atoms, 20 bands): from 5 s (80 irreducible k-points) to 11 s (1,190 irreducible k-points) on 4 vCPUs (AMD EPYC), summing to 28 s.", "Together these used 2.1 vCPU-hours."]}}